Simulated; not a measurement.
{"formula": "YScCF2", "space_group": "P3m1", "property": "lattice thermal conductivity", "of": {"temperature_K": 600}, "method": {"name": "the phonons' Boltzmann equation with three-phonon, four-phonon and isotope scattering, and wave-like tunnelling between branches, on forces from r²SCAN", "program": "The DFT code, phono3py 4.13 and FourPhonon 1.3, with our own scripts for the force constants", "known_error": "In our tests near 300 K, some in PBEsol, crystals that were too anharmonic for this method or had imaginary modes came out at 0.3 to 4 times the measured value."}, "notes": ["Y and Sc are ordered here on sites with like surroundings, over which a real sample may mix them at random. The conductivity is the ordered model's. Scattering by disorder is left out, so the disordered alloy's may be several times lower, above all where it mixes unlike masses.", "Wavevectors q are in the reciprocal axes of the conventional cell.", "The remaining notes are on the crystal's structure and ground state.", "The gap in r²SCAN is typically 20 to 30% too narrow, by our tests."], "caution": "Some of these results are doubtful; see the notes after them.", "values": {"conductivity_W_per_m_K": null}, "structure": {"cell": {"a": 3.522, "c": 6.194}, "sites": [["Y", "1a", 0, 0, 0], ["Sc", "1b", "1/3", "2/3", 0.4204], ["C", "1c", "2/3", "1/3", 0.2208], ["F", "1a", 0, 0, 0.5801], ["F", "1b", "1/3", "2/3", 0.8148]], "relaxed_in": "r²SCAN", "starting_structure": "a calculated one from the Open Quantum Materials Database"}, "ground_state": {"method": "r²SCAN", "program": "dft", "energy_above_hull_meV_per_atom": 61, "magnetic_order": "none"}, "notes_on_the_results": {"notes": ["The conductivity isn't settled, since at 600 K the calculated widths of its phonons are on average 8.1% of their frequencies, and we trust this perturbation theory only up to 8%. The fitted force constants give no imaginary phonon.", "The solution itself came to 2.55 W/(m K), as a mean over directions. That and the figures below may be far off, and count as no values. In our tests, crystals that were too anharmonic mostly came out at 0.4 to 0.9 times their measured conductivities, but CuI at 4 times. The force constants were fitted to the forces in 166 randomly displaced supercells, with Born charges found by perturbation theory with r²SCAN.", "By direction, the solution came to 2.92 W/(m K) in the plane of a and b, and 1.80 along c.", "The heat capacity is 2.96 MJ/(m³ K). In displacements as large as classical thermal motion's, the cubic forces are 20% of the harmonic ones. The strongest bonds set that figure, which says little of a loosely held atom. Over all the modes, most of which carry little heat, the phonons' widths are on average 8.1% of their frequencies. Four-phonon collisions make 15% of the scattering of those that carry the heat.", "Half of the heat is carried by phonons below 89 cm⁻¹, and nine tenths below 418, in a spectrum that reaches 627. Half is carried by free paths of over 5.5 nm, in modes that hold 1.3% of the heat capacity. Half is carried by phonons that are faster than 3.7 km/s, and half by those that live longer than 1.5 ps. These medians follow whichever modes still carry the heat, so more scattering can raise them.", "By frequency, in steps of 100 cm⁻¹ from zero, the shares of the heat are 55, 26, 6, 2, 5 and 5%. By branch, counted from the lowest at each wavevector, the first 6 carry 24, 23, 28, 4, 3 and 1%, and the other 9 together 17%.", "These are the 8 modes with the largest shares of the heat on this mesh of 2,601 wavevectors, each with its number of equivalent wavevectors, its frequency, speed and lifetime, and their joint share: branch 3 at q = (1/17, 0, 0), ×6, 45 cm⁻¹, 7.0 km/s, 8.6 ps, 5.4%; branch 1 at q = (1/17, 0, 0), ×6, 25 cm⁻¹, 4.0 km/s, 25 ps, 5.0%; branch 3 at q = (0, 1/17, 1/9), ×6, 64 cm⁻¹, 7.1 km/s, 4.8 ps, 2.6%; branch 2 at q = (1/17, 0, 1/9), ×6, 40 cm⁻¹, 4.4 km/s, 9.5 ps, 2.0%; branch 3 at q = (1/17, 1/17, 1/9), ×12, 89 cm⁻¹, 6.7 km/s, 2.4 ps, 1.9%; branch 2 at q = (1/17, 0, 0), ×6, 28 cm⁻¹, 4.3 km/s, 7.7 ps, 1.9%; branch 3 at q = (1/17, 0, 1/9), ×6, 60 cm⁻¹, 6.7 km/s, 3.2 ps, 1.6%; branch 3 at q = (1/17, 1/17, 0), ×6, 77 cm⁻¹, 6.7 km/s, 3.5 ps, 1.5%. The modes nearest Γ also stand for the longer waves that the mesh misses, so their shares, and those of the lowest frequencies, depend on the mesh. The four-phonon rates are sampled at random, so the lifetime and share of a mode that is scattered mostly that way can be far off.", "It would be 16% higher without four-phonon scattering, the same with one isotope of each element, and 1% higher by relaxation times. Tunnelling between modes gives 20% of it, or 0.52 W/(m K), which is left out of the shares of the heat above. Our own correction for the longest sound waves, which phono3py's mesh samples poorly, gives 8% of the conductivity. In grains of 100 nm, whose walls scatter every phonon, it is 2.27 W/(m K), or 89% as much. That includes 0.52 W/(m K) of tunnelling, which was calculated again with the walls' scattering added to the modes' widths. Of the heat in those grains, tunnelling aside, half is carried below 102 cm⁻¹ and nine tenths below 442, and the lowest three branches carry 72%. With tunnelling, the conductivity within such a grain is 2.60 W/(m K) along a, 2.60 along b and 1.61 along c. Tunnelling isn't calculated again for the mean values without four-phonon scattering and with one isotope of each element, but is held at 0.52 W/(m K).", "By the fitted force constants, the lowest optical mode at Γ is 164 cm⁻¹, moving the atoms mostly perpendicular to c, with 63% of its kinetic energy on Sc and 34% on Y; and the lowest mode of the waves that double the cell, at A, is 88 cm⁻¹, moving the atoms mostly perpendicular to c, with 68% of its kinetic energy on Y and 23% on Sc. A mode can be low because its atoms are heavy, so these shares needn't show which atom is held most loosely.", "At 600 K its phonons are strongly damped. Heat then also shifts their frequencies, which is left out, and can change the value by a third or more.", "A separate calculation of its harmonic spectrum, by frozen waves, found no imaginary mode at its own wavevectors."]}, "run_times": {"this_property": ["Drawing of randomly displaced supercells: 1 s on 4 vCPUs (Intel Xeon).", "r²SCAN single point, 166 runs: from 10 s (20 atoms, 20 k-points) to 25 s (25 atoms, 25 k-points) on 4 vCPUs, summing to 47 min.", "r²SCAN single point, 4 runs (30 atoms): from 9 s to 21 s (both of those: 36 k-points) on 16 vCPUs, summing to 54 s.", "r²SCAN DFPT permittivity and Born charges with their ground state (5 atoms, 243 k-points, further k-points of its own for the field's response): 26 s on 4 vCPUs (Intel Xeon).", "phono3py and FourPhonon, phonon Boltzmann transport with three-phonon scattering and randomly sampled four-phonon processes, after a fit of force constants to given forces (5 atoms, 2,601 three-phonon q-points): 2.9 min on 16 vCPUs (AMD EPYC).", "Together these used 4.2 vCPU-hours."]}}